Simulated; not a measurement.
{"formula": "CaFe2Ti2(PO4)6", "space_group": "R3", "property": "surface energy and band edges", "of": {"face": "(1 0 -1 4)", "terminations": ["O, with Ti2O2 at 0.30 Å beneath it as cut", "O, with 2 O at 0.25 Å and 2 Fe at 0.37 Å beneath it as cut"]}, "method": {"name": "r²SCAN on a slab", "program": "dft"}, "notes": ["The cut parts a slightly buckled plane of atoms, and a face that ends in the whole plane can have very different values.", "The slab's two sides differ, so its energy and stress are their means, and any pair of numbers is in the order of the terminations.", "In r²SCAN+U (U = 2.5 eV on Fe and 1.4 eV on Ti) the crystal has a gap of 0.49 eV. Here it's relaxed and cut without the U, which our slabs keep only for closed shells, or for magnets with a clear gap. The slab's d or f electrons may still have settled in other orbitals than the crystal's, which isn't checked directly.", "The slab is bare and stoichiometric. A learned potential (PET-OMat) chose its cut.", "The remaining notes are on the crystal's structure and ground state.", "r²SCAN can choose the wrong magnetic order, or give one to a crystal that really has none."], "caution": "Some of these results are doubtful; see the notes after them.", "values": {"mean_surface_energy_J_per_m2": null, "ionisation_energy_eV": null, "electron_affinity_eV": null}, "structure": {"cell": {"a": 8.219, "c": 22.167}, "sites": [["Ca", "3a", 0, 0, -0.0001], ["Fe", "3a", 0, 0, 0.1479], ["Fe", "3a", 0, 0, 0.6478], ["Ti", "3a", 0, 0, 0.3534], ["Ti", "3a", 0, 0, 0.8535], ["P", "9b", 0.0039, 0.2835, 0.7467], ["P", "9b", 0.0403, 0.661, 0.9181], ["O", "9b", 0.0261, 0.8125, 0.1921], ["O", "9b", -0.0333, 0.8005, 0.9131], ["O", "9b", 0.0859, 0.2135, 0.6957], ["O", "9b", 0.086, 0.2269, 0.3994], ["O", "9b", 0.1443, 0.4757, 0.4734], ["O", "9b", 0.1876, 0.7402, 0.9685], ["O", "9b", 0.206, 0.7499, 0.2666], ["O", "9b", 0.1454, 0.4924, 0.7495]], "relaxed_in": "r²SCAN", "starting_structure": "a calculated one from the Materials Project", "slab": {"atoms": 175, "thickness_A": 21.9, "surface_cell": {"a": 8.22, "b": 12.03, "gamma": 90.0}}}, "ground_state": {"method": "r²SCAN", "program": "dft", "energy_above_hull_meV_per_atom": 34, "magnetic_order": "ferromagnetic"}, "notes_on_the_results": {"notes": ["As cut, the slab has an electric field inside, from a polar cut or from charge that passes between its sides, and it wasn't relaxed. Another termination of this face needn't have one. Such a field tilts a slab's levels, and makes its energy depend on its thickness. So its figures are unreliable, and none is given as a value.", "The cut breaks 4.0 Fe–O (1.85 to 2.07 Å), 4.0 Ti–O (1.92 to 2.02 Å) and 2.0 Ca–O (2.37 to 2.45 Å) bonds per nm², for the two new faces together.", "The remaining notes are on the crystal's structure and ground state.", "The crystal's relaxation moved far from the starting structure.", "Without a U, the gap in r²SCAN of a compound with moments on an open d shell can be several times too narrow."], "on_the_method": {"known_error": "None applies, since it gives no value."}}, "run_times": {"this_property": ["The learned potential PET-OMat, first guess at the structure, which DFT may not use (35 atoms): 12 s on 4 vCPUs (Intel Xeon).", "The learned potential PET-OMat, screening and relaxations of candidate slabs, 7 runs: from 11 s (at most 96 atoms) to 26 min (at most 200 atoms, 12 faces) on 16 vCPUs (AMD EPYC), summing to 46 min.", "r²SCAN single point, 26 runs (spin-polarised): from 18 s (35 atoms, 36 k-points) to 38 min (105 atoms, 49 k-points, cell with vacuum) on 16 vCPUs, summing to 4.3 h.", "r²SCAN single point, 3 runs (175 atoms, 35 k-points, spin-polarised, cell with vacuum): 23 to 53 min each on 32 vCPUs (Intel Xeon), summing to 2.0 h.", "r²SCAN relaxation in a fixed cell, 10 runs (spin-polarised, cell with vacuum): from 82 s (70 atoms, 4 k-points, 8 steps) to 46 min (105 atoms, 25 k-points, 17 steps) on 16 vCPUs (Intel Xeon), summing to 2.1 h.", "r²SCAN relaxation in a fixed cell (175 atoms, 15 k-points, spin-polarised, cell with vacuum, 13 steps): 41 min on 32 vCPUs (Intel Xeon).", "r²SCAN single point with band energies, 3 runs (105 atoms, bands at 20 k-points, spin-polarised, cell with vacuum): from 11 min (16 k-points) to 39 min (49 k-points) on 16 vCPUs (Intel Xeon), summing to 80 min.", "r²SCAN single point with band energies (35 atoms, 16 k-points, bands at 1 k-point, spin-polarised): 38 s on 4 vCPUs (Intel Xeon).", "r²SCAN single point with band energies (175 atoms, 35 k-points, bands at 17 k-points, spin-polarised, cell with vacuum): 32 min on 32 vCPUs (Intel Xeon).", "HSE06 single point with band energies (35 atoms, 16 k-points, bands at 2 k-points, spin-polarised): 92 s on 16 vCPUs (Intel Xeon).", "HSE06 single point, 3 runs (spin-polarised, cell with vacuum): from 7.2 min (70 atoms, 4 k-points) to 29 min (105 atoms, 6 k-points) on 16 vCPUs (Intel Xeon), summing to 58 min.", "HSE06 single point, unfinished (70 atoms, 9 k-points, spin-polarised, cell with vacuum): 5.0 h on 32 vCPUs (Intel Xeon).", "Together these used 415 vCPU-hours.", "These runs were for 5 cuts of its faces together."]}}